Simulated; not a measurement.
{"material": "P6₃/mmc RhTe(10-10) on Fm-3m Ir₂P(110)", "family": "joints between two conductors", "design": {"substrate": "Ir2P", "film": "RhTe", "fit": 1}, "method": "One abrupt interface between two stoichiometric slabs in vacuum, at 0 K, with the film strained to the substrate. Indices are on the axes of each space group's standard setting. Each crystal was relaxed beforehand in r²SCAN+rVV10 in VASP. The learned potential PET-MAD ranked its faces and endings, and with D3 chose the arrangement, and but for magnetic metals and some other magnets set the film's thinning and inner displacements and each slab's far face, which DFT holds as they are. r²SCAN+rVV10 in our DFT code (PAW, 480 eV, dipole correction) relaxed up to 6 Å on each side of the interface, and the same atoms of each slab alone, for up to three pairs of endings. The values are those of the pair with the highest work of separation less the cost of its two cuts, which is the potential's less what the bare slabs gain in DFT.", "check_against_measurements": {"summary": "The works were compared with published values for 30 pairs. The 6 pairs of solid elements, whose values rest on estimated surface energies, were 0.27 J/m² off (root mean square), but the 24 of a metal on a carbide, nitride or boride, mostly measured as liquid drops and then raised by 28% (the median by which the solid metals' calculated surface energies exceed their liquids' measured surface tensions), were 1.3 J/m² too high on average, and their differences hardly beat predicting none (1.15 against 1.26 J/m²). The work functions of 41 faces, nearly all of elements, were 0.31 eV off, and 0.11 eV too low on average. Works between other compounds, and the distance, are unchecked. About a fifth of the library was added after this comparison: most of its magnets, ordered alloys and semimetals, every crystal of over 24 atoms, and those with Pr, Nd or a noble gas.", "properties": {"work of separation": {"bar": "missed, with an error in a change of 1.18 J/m², against a bar of 0.45 and 1.44 for predicting no change", "least_change_taken_as_resolved": "1.45 J/m²"}, "contact potential": {"bar": "missed, with an error in a change of 0.41 eV, against a bar of 0.30 and 0.82 for predicting no change", "least_change_taken_as_resolved": "0.45 eV"}}}, "warnings": ["Nothing tests how far the two crystals would react in time, or whether this interface could be grown. Other faces, endings or oxygen contents can give very different values."], "substrate": {"formula": "Ir2P", "space_group": "Fm-3m", "lattice_lengths_A": [5.531, 5.531, 5.531], "face": "(110)", "cells_in_the_ending": 1, "outer_planes_before_relaxing": "Ir₂P, Ir₂P at 2.0 Å", "on_the_relaxed_bare_face": "each element's outermost atom lies at a depth of 0.0 Å for P and 0.0 Å for Ir", "bare_work_function_eV": 5.13}, "film": {"formula": "RhTe", "space_group": "P6_3/mmc", "lattice_lengths_A": [4.006, 4.006, 5.693], "face": "(10-10)", "cells_in_the_ending": 1, "outer_planes_before_relaxing": "Te, Rh₂ at 1.2 Å, Te at 2.3 Å", "on_the_relaxed_bare_face": "each element's outermost atom lies at a depth of 0.0 Å for Te and 1.2 Å for Rh", "note": "The lattice lengths are the unstrained crystal's, and the bare levels the strained film's.", "bare_work_function_eV": 4.79}, "fit": "1 cell of RhTe(10-10) on 1 of Ir₂P(110), with [1-210] along [1-10], in 21.6 Å² and 34 atoms; the film is strained by −2.4% and −2.9% in the plane and +3.1% along its normal", "values": {"work_of_separation_J_per_m2": 2.22, "shortest_distance_across_A": 2.61, "contact_potential_eV": -0.35}, "standard_errors": {}, "definitions": {"work_of_separation_J_per_m2": "The energy to part the interface into two relaxed slabs, with the film still strained.", "shortest_distance_across_A": "The shortest distance between an atom of the substrate and one of the film.", "contact_potential_eV": "The film's work function less the substrate's, on the bare faces that join."}, "search": ["the learned potential PET-MAD, with D3's dispersion, relaxed 32 placings, and has a work of separation of 2.17 J/m² for this one", "Ir₂P ends, before relaxing and in one cell of its face, in Ir₂P, Ir₂P at 2.0 Å", "RhTe ends, before relaxing and in one cell of its face, in Te, Rh₂ at 1.2 Å, Te at 2.3 Å"], "other_endings": [], "bonding": "shortest distance across 2.61 Å (Te–Ir, the film's atom first); contacts within 1.17 times their covalent radii and 0.7 Å of both atoms' shortest: Te–Ir 9.2 per nm² at 2.61 Å, Rh–Ir 9.2 per nm² at 2.97 Å", "structure": {"cell_A": [[3.911, 0.0, 0.0], [0.0, 5.531, 0.0], [0.0, 0.0, 38.4]], "symbols": "Ir Ir P Ir Ir P Ir Ir P Ir Ir P Ir Ir P Ir Ir P Te Rh Rh Te Te Rh Rh Te Te Rh Rh Te Te Rh Rh Te", "substrate_atoms": 18, "positions_from_the_learned_potential_A": [[0.0, 4.17, 6.98], [0.0, 1.36, 6.98], [1.96, 2.77, 6.96], [1.96, 1.38, 8.9], [1.96, 4.15, 8.9], [0.0, 0.0, 8.86], [0.0, 4.15, 10.83], [0.0, 1.38, 10.83], [1.96, 2.77, 10.85], [1.96, 1.38, 12.79], [1.96, 4.15, 12.79], [3.91, 5.53, 12.76], [0.0, 4.14, 14.73], [0.0, 1.39, 14.72], [1.95, 2.76, 14.77], [1.97, 1.35, 16.72], [1.97, 4.17, 16.72], [0.0, 5.53, 16.58], [1.3, 5.52, 31.44], [3.26, 1.34, 30.13], [3.26, 4.18, 30.13], [1.3, 2.76, 29.07], [3.26, 5.52, 27.87], [1.3, 1.38, 26.69], [1.3, 4.14, 26.69], [3.26, 2.76, 25.45], [1.3, 5.52, 24.33], [3.26, 1.38, 23.11], [3.26, 4.14, 23.11], [1.31, 2.76, 21.88], [3.28, 5.52, 20.77], [1.35, 1.36, 19.58], [1.35, 4.15, 19.58], [3.27, 2.76, 18.5]], "relaxed_positions_A": [[0.0, 4.17, 6.98], [0.0, 1.36, 6.98], [1.96, 2.77, 6.96], [1.96, 1.38, 8.9], [1.96, 4.15, 8.9], [0.0, 0.0, 8.86], [0.0, 4.15, 10.83], [0.0, 1.38, 10.83], [1.96, 2.77, 10.85], [1.96, 1.38, 12.8], [1.96, 4.15, 12.8], [3.91, 5.53, 12.78], [0.0, 4.14, 14.75], [0.0, 1.39, 14.75], [1.95, 2.76, 14.79], [1.98, 1.36, 16.77], [1.98, 4.17, 16.77], [0.02, 5.53, 16.6], [1.31, 5.52, 31.5], [3.27, 1.34, 30.19], [3.27, 4.18, 30.19], [1.31, 2.76, 29.14], [3.27, 5.53, 27.93], [1.31, 1.38, 26.76], [1.32, 4.14, 26.76], [3.27, 2.76, 25.52], [1.31, 5.52, 24.39], [3.27, 1.38, 23.17], [3.27, 4.14, 23.17], [1.31, 2.76, 21.96], [3.28, 5.53, 20.82], [1.34, 1.37, 19.67], [1.34, 4.15, 19.67], [3.27, 2.76, 18.55]], "largest_force_eV_per_A": 0.012}, "run_times": ["structure search with the learned potential PET-MAD and D3 (34 atoms): 110 s on 16 vCPUs (AMD EPYC).", "r²SCAN+rVV10 relaxation of a slab in our DFT code, 3 runs (16 to 34 atoms): 57 to 106 s each on 16 vCPUs (Intel Xeon).", "r²SCAN+rVV10 single point of a slab in our DFT code, 3 runs (16 to 34 atoms): 20 to 67 s each on 16 vCPUs (AMD EPYC, Intel Xeon)."]}